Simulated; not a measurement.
{"formula": "LuMnO3", "space_group": "P6_3cm", "property": "the elastic constants, and the bulk, shear and Young's moduli", "method": {"name": "small strains, starting from the crystal as relaxed in r²SCAN+D3", "program": "our DFT code", "run_in": "r²SCAN+D3", "as_run": ["Our DFT code strained the relaxed crystal, in r²SCAN+D3."], "in_general": "The cell is strained slightly along each independent direction, its atoms are relaxed, and the elastic constants are read from the stresses, in the ground state's own method and magnetic order. The moduli are Hill's means for a dense polycrystal at 0 K. They say how a perfect crystal gives at first, and nothing of when it yields or breaks. Our DFT code, VASP or ABINIT gives the forces and stresses, and our own scripts fit the constants to them. Outside our DFT code they also relax the atoms, and they correct VASP's stress for its cutoff."}, "notes": ["Our DFT code strained the relaxed crystal, in r²SCAN+D3."], "values": {"bulk_modulus_in_GPa": 180, "shear_modulus_in_GPa": 81, "Young's_modulus_in_GPa": 211}, "structure": {"cell": {"a": 5.988, "c": 11.372}, "sites": [["Lu", "2a", 0, 0, 0], ["Lu", "4b", "1/3", "2/3", 0.0475], ["Mn", "6c", 0.3336, 0, 0.2771], ["O", "2a", 0, 0, 0.3022], ["O", "4b", "1/3", "2/3", 0.2559], ["O", "6c", 0.3032, 0, 0.1131], ["O", "6c", 0.363, 0, 0.4407]], "relaxed_in": "r²SCAN+D3", "starting_structure": "a measured one from the Crystallography Open Database"}, "notes_on_the_results": {"notes": ["Elastic constants in GPa (atoms relaxed under strains of about 1%, x along a and y in the plane of a and b, averaged over magnetic domains): C₁₁ = 243, C₁₂ = 128, C₁₃ = 135, C₃₃ = 369, C₄₄ = 105.", "A polycrystal, by Hill's mean: bulk modulus 180 GPa, shear modulus 80.8 GPa, Young's modulus 211 GPa, Poisson's ratio 0.30."], "on_the_method": {"caveats": ["Its ground state is ferrimagnetic by opposed spins, unequal in size or number, on sites that are all alike in the starting structure."]}}, "run_times": {"this_calculation": ["Our DFT code, r²SCAN+D3 relaxation in a fixed cell for the elastic constants, 7 runs (30 atoms, 75 k-points, spin-polarised): from 75 s (2 steps) to 3.0 min (5 steps) on 16 vCPUs, summing to 15 min."]}}